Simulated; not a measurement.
{"material": "amorphous SiO₂/largely crystalline HfO₂ with an oxide layer of 50% Sr and 50% Zr", "family": "dipole layers between amorphous silica and largely crystalline hafnia", "design": {"dopant": "Zr", "codopant": "Sr", "share": 50}, "added_cations_1e14_per_cm2": {"Sr": 3.63, "Zr": 3.63}, "method": "Learned potentials made this structure. NEP89 quenched the two films, and PET-MAD relaxed them, and then, with every mass set to 25 u, melted the middle of the stack at 5000 K, held it at 3200 K for 4.5 ps, cooled it to 1400 K in 9 ps and then to 100 K, and relaxed it. r²SCAN at 500 eV (PAW, Γ point, dipole correction) then relaxed it for up to 12 steps, towards 0.12 eV/Å. Atoms tagged 0 stayed where the potentials put them, and those tagged 2 moved as one body. The undoped stacks' and crystalline oxides' values were calculated beforehand in the DFT code, with the same PAW files. A threshold shift is the vacuum step of a blank, which is the same stack with a layer of HfO₂, less this stack's.", "check_against_measurements": "This method missed its check: for six elements, differences between mean shifts were 0.32 V off, where 0.25 was allowed and predicting no change gives 0.44. That supports a large change's direction, and not its size. The other quantities are unchecked. Measured with Sr alone, in other stacks: the most negative of five caps of unknown dose (Kirsch et al., Applied Physics Letters, 2008), whose shifts were 0.25 to 0.6 V in size (Sivasubramani et al., VLSI Symposium 2007). No measured shift was compared for Zr.", "limits": "There is no silicon channel, gate metal or fixed charge, and the layer was put at the interface by hand. The potentials have no explicit long-range electrostatics. PET-MAD's energies favour large dipoles more than r²SCAN's do, so it probably exaggerates differences between layers. The slab's free faces can set its gap. The melt's height is fixed by an assumed volume for each oxide, which the added thickness mostly repeats.", "note": "This is one small glass. Its step scatters from glass to glass by 0.6 to 1.2 V, depending on the layer, so only the mean of many is a prediction. A state's shares are as the DFT code divides it among the atoms, and another division would give other shares.", "zero_of_the_shifts": "The blank only adds HfO₂ to HfO₂, which should shift nothing, yet its vacuum step lies 0.26 ± 0.05 V from that of the stack with no layer, for an unknown cause. So the zero of these shifts is unsure by about that much, and those from the blank were mostly more negative than the measured ones.", "threshold_shift_of_all_cells_V": {"mean": -0.602, "standard_error": 0.078, "cells": 128, "mean_from_the_stack_with_no_layer": -0.338}, "r2SCAN": {"vacuum_step_hafnia_less_silica_eV": -0.37, "slab_gap_eV": 3.926, "highest_filled_state_shares": {"O": 0.95, "Si": 0.01, "Hf": 0.03, "Zr": 0.0, "Sr": 0.0}, "lowest_empty_state_shares": {"O": 0.35, "Si": 0.04, "Hf": 0.0, "Zr": 0.6, "Sr": 0.01}, "threshold_shift_V": -1.047, "largest_force_left_eV_per_angstrom": 0.428, "dopants": {"Sr": {"effective_coordination_number": 5.46, "oxygen_bond_angstrom": 2.587, "share_of_its_oxygens_on_Si": 0.5, "share_of_its_oxygens_on_Hf": 0.64}, "Zr": {"effective_coordination_number": 5.01, "oxygen_bond_angstrom": 2.058, "share_of_its_oxygens_on_Si": 0.71, "share_of_its_oxygens_on_Hf": 0.33}}, "Si_O_Si_bridges": 39, "oxygens_on_one_Si": 18, "O_O_bonds": 0}, "structure_from_the_learned_potentials": {"cell_angstrom": [10.5, 10.5, 29.0], "elements": "O O O O O O Si O O O O O Si Si O O Si O O Si O O Si Si O O O Si O Si Si O O O O O Si O O O Si O O Si Si Si O Si Si Si Si Si O O Si Si O O O O O Si O O Si O O O O O O O Hf O Hf Hf O Hf Hf Hf O Hf O O O O O O O Hf Hf O Hf Hf O O O O Hf O O O Hf O O O O Hf O O O O O Hf O O O Hf Hf Hf O Hf O O O Hf Hf O O O O O O O O O O Hf Hf O O O Hf O O O Zr O O O Sr O O Zr Zr O Zr Sr Sr O O O Sr O", "tags": "11011101000011110100001111110101011001101010001011111001111110011000000121112121222212212121211121221121211211122111211112222122112212222121112211111111111111111111", "positions_angstrom": [[6.389, 3.92, 10.624], [0.67, 9.546, 13.98], [5.738, 10.232, 6.229], [0.701, 7.304, 9.49], [3.941, 4.675, 10.21], [2.36, 0.543, 11.878], [6.43, 6.566, 7.457], [2.529, 7.692, 13.75], [1.25, 0.537, 7.342], [0.655, 1.933, 5.222], [3.642, 8.702, 6.667], [6.142, 5.999, 8.979], [3.368, 2.54, 14.507], [4.538, 7.951, 10.399], [10.083, 1.334, 9.052], [6.142, 8.091, 10.56], [0.728, 7.141, 7.858], [4.368, 1.501, 10.486], [9.621, 7.134, 5.311], [8.644, 1.46, 8.196], [10.139, 5.967, 7.616], [3.02, 0.403, 5.549], [5.378, 4.493, 9.492], [9.123, 2.141, 15.262], [7.559, 9.508, 12.167], [8.776, 3.362, 11.545], [10.347, 5.372, 11.08], [3.363, 6.476, 12.985], [0.461, 9.756, 5.116], [7.402, 7.943, 11.637], [0.999, 1.764, 8.379], [4.917, 3.125, 8.498], [2.16, 6.698, 7.206], [0.53, 7.736, 12.06], [4.702, 2.844, 15.432], [4.944, 6.432, 6.743], [1.363, 0.512, 5.726], [7.776, 2.337, 9.24], [0.092, 7.119, 14.691], [7.773, 0.113, 7.97], [4.008, 1.814, 8.932], [8.379, 9.39, 5.8], [2.41, 5.275, 12.456], [7.14, 9.61, 6.857], [4.124, 10.233, 6.606], [3.674, 7.267, 7.378], [5.001, 10.449, 12.498], [10.28, 2.947, 6.206], [10.289, 6.987, 10.82], [6.622, 0.237, 12.632], [0.901, 7.97, 13.61], [7.503, 2.748, 10.791], [0.849, 3.028, 11.989], [0.056, 8.493, 7.263], [9.87, 8.713, 5.81], [3.861, 0.201, 11.384], [9.737, 1.483, 13.9], [8.764, 7.558, 10.749], [5.144, 0.043, 16.548], [7.19, 6.972, 12.87], [7.704, 2.951, 15.088], [9.252, 5.818, 6.259], [8.962, 2.128, 6.744], [4.087, 7.097, 11.698], [10.085, 4.126, 12.107], [9.746, 4.379, 5.615], [3.961, 7.389, 8.973], [6.796, 8.162, 7.52], [7.65, 5.815, 6.665], [4.055, 0.388, 8.1], [0.745, 3.134, 7.522], [2.365, 2.156, 9.211], [5.235, 6.786, 22.354], [8.536, 1.73, 20.222], [4.953, 0.515, 18.538], [8.747, 5.627, 18.398], [5.234, 2.902, 23.827], [7.102, 8.435, 19.686], [3.484, 4.198, 23.457], [3.664, 4.882, 15.985], [1.735, 2.903, 23.829], [6.986, 9.449, 23.454], [10.485, 0.42, 22.068], [6.984, 2.949, 21.872], [3.218, 9.784, 18.475], [5.237, 8.155, 23.825], [5.234, 0.095, 23.879], [0.134, 4.628, 18.07], [3.482, 2.948, 21.872], [1.736, 5.909, 18.454], [3.485, 9.449, 23.454], [5.367, 9.528, 19.873], [6.982, 4.198, 23.457], [0.09, 3.216, 19.738], [3.628, 7.103, 18.188], [1.819, 4.503, 19.928], [3.485, 0.421, 22.065], [2.478, 1.178, 14.742], [8.732, 6.785, 22.355], [10.488, 8.199, 21.868], [7.427, 9.535, 17.988], [6.77, 1.682, 18.102], [10.485, 9.446, 23.456], [1.753, 1.931, 20.222], [3.486, 5.671, 22.068], [5.329, 5.925, 16.441], [10.431, 7.1, 18.16], [1.734, 6.785, 22.352], [10.376, 9.738, 18.162], [8.804, 7.016, 20.153], [8.614, 0.903, 16.275], [8.735, 8.154, 23.826], [8.734, 0.095, 23.884], [6.964, 3.095, 19.718], [5.217, 1.77, 20.235], [10.284, 3.07, 15.862], [10.485, 2.946, 21.875], [8.749, 0.529, 18.547], [10.33, 8.387, 19.717], [3.456, 3.176, 19.753], [8.746, 9.603, 20.14], [5.236, 1.535, 22.354], [3.486, 8.198, 21.87], [1.734, 5.344, 23.88], [5.234, 5.345, 23.881], [5.422, 5.733, 18.5], [1.734, 1.535, 22.356], [8.736, 2.904, 23.829], [4.287, 5.918, 14.189], [3.627, 1.961, 18.18], [8.731, 5.344, 23.883], [6.983, 5.671, 22.067], [1.74, 7.396, 20.072], [6.988, 8.199, 21.869], [1.734, 8.153, 23.824], [6.987, 0.423, 22.066], [1.735, 0.094, 23.882], [3.667, 8.338, 19.759], [10.484, 4.199, 23.458], [5.292, 7.021, 20.187], [5.236, 4.281, 19.946], [7.026, 4.438, 18.142], [8.736, 1.536, 22.358], [10.482, 5.671, 22.069], [6.983, 1.527, 11.709], [3.8, 9.393, 10.467], [2.785, 3.623, 11.485], [3.756, 2.739, 12.944], [2.354, 3.726, 14.947], [3.533, 4.582, 18.008], [4.272, 8.28, 16.005], [9.883, 4.635, 13.622], [7.099, 6.971, 18.269], [6.458, 1.458, 15.909], [1.034, 0.877, 13.345], [8.783, 4.252, 19.914], [0.086, 5.05, 15.52], [1.622, 0.893, 17.437], [7.021, 5.287, 14.488], [8.88, 5.764, 16.278], [10.226, 1.929, 18.323], [1.934, 5.885, 16.348], [9.169, 8.466, 16.261], [6.747, 0.469, 14.222]]}, "structure_after_r2SCAN": {"cell_angstrom": [10.5, 10.5, 29.0], "elements": "O O O O O O Si O O O O O Si Si O O Si O O Si O O Si Si O O O Si O Si Si O O O O O Si O O O Si O O Si Si Si O Si Si Si Si Si O O Si Si O O O O O Si O O Si O O O O O O O Hf O Hf Hf O Hf Hf Hf O Hf O O O O O O O Hf Hf O Hf Hf O O O O Hf O O O Hf O O O O Hf O O O O O Hf O O O Hf Hf Hf O Hf O O O Hf Hf O O O O O O O O O O Hf Hf O O O Hf O O O Zr O O O Sr O O Zr Zr O Zr Sr Sr O O O Sr O", "tags": "11011101000011110100001111110101011001101010001011111001111110011000000121112121222212212121211121221121211211122111211112222122112212222121112211111111111111111111", "positions_angstrom": [[6.284, 3.928, 10.59], [0.745, 10.089, 13.715], [5.738, 10.232, 6.229], [0.802, 7.416, 9.438], [3.877, 4.831, 10.042], [2.487, 0.662, 11.767], [6.43, 6.566, 7.457], [2.584, 8.175, 13.507], [1.25, 0.537, 7.342], [0.655, 1.933, 5.222], [3.642, 8.702, 6.667], [6.142, 5.999, 8.979], [3.686, 2.819, 14.405], [4.618, 8.055, 10.299], [10.082, 1.332, 9.041], [6.212, 8.249, 10.338], [0.728, 7.141, 7.858], [4.561, 1.508, 10.396], [9.621, 7.134, 5.311], [8.644, 1.46, 8.196], [10.139, 5.967, 7.616], [3.02, 0.403, 5.549], [5.335, 4.519, 9.43], [9.331, 2.829, 15.0], [7.605, 9.668, 11.979], [8.714, 3.652, 11.438], [10.375, 5.611, 10.949], [3.328, 6.84, 12.867], [0.461, 9.756, 5.116], [7.443, 8.116, 11.435], [0.999, 1.764, 8.379], [4.88, 3.175, 8.441], [2.16, 6.698, 7.206], [0.541, 8.114, 11.87], [5.23, 2.948, 14.822], [4.944, 6.432, 6.743], [1.363, 0.512, 5.726], [7.788, 2.348, 9.255], [0.056, 7.766, 14.45], [7.773, 0.113, 7.97], [4.023, 1.833, 8.914], [8.379, 9.39, 5.8], [2.226, 5.748, 12.4], [7.14, 9.61, 6.857], [4.124, 10.233, 6.606], [3.674, 7.267, 7.378], [5.09, 10.601, 12.546], [10.28, 2.947, 6.206], [10.322, 7.226, 10.727], [6.743, 0.347, 12.65], [0.951, 8.517, 13.368], [7.487, 2.858, 10.78], [0.772, 3.348, 11.859], [0.056, 8.493, 7.263], [9.87, 8.713, 5.81], [3.992, 0.304, 11.344], [9.997, 2.019, 13.766], [8.804, 7.752, 10.557], [5.078, 0.847, 16.471], [7.176, 7.14, 12.637], [7.824, 3.399, 14.801], [9.252, 5.818, 6.259], [8.962, 2.128, 6.744], [4.227, 7.204, 11.606], [9.986, 4.439, 12.022], [9.746, 4.379, 5.615], [3.961, 7.389, 8.973], [6.796, 8.162, 7.52], [7.65, 5.815, 6.665], [4.055, 0.388, 8.1], [0.745, 3.134, 7.522], [2.383, 2.143, 9.184], [5.182, 8.001, 22.013], [8.526, 2.921, 19.916], [4.78, 1.75, 18.256], [8.64, 6.761, 18.07], [5.182, 4.117, 23.486], [7.045, 9.586, 19.287], [3.432, 5.413, 23.116], [3.54, 5.622, 15.894], [1.682, 4.117, 23.489], [6.933, 10.664, 23.114], [10.432, 1.634, 21.728], [6.932, 4.163, 21.532], [3.03, 11.229, 18.528], [5.184, 9.369, 23.484], [5.182, 1.309, 23.538], [0.027, 5.741, 17.684], [3.43, 4.162, 21.532], [1.645, 7.08, 18.12], [3.432, 10.663, 23.114], [5.362, 10.69, 19.435], [6.93, 5.413, 23.116], [-0.005, 4.393, 19.428], [3.437, 8.454, 17.729], [1.656, 5.732, 19.622], [3.432, 1.635, 21.725], [2.744, 1.461, 14.643], [8.68, 7.999, 22.014], [10.436, 9.414, 21.528], [7.533, 10.631, 17.51], [6.808, 2.682, 17.798], [10.432, 10.661, 23.115], [1.727, 3.158, 19.873], [3.433, 6.886, 21.727], [5.15, 6.83, 16.172], [10.344, 8.229, 17.771], [1.682, 7.999, 22.012], [10.487, 10.884, 17.975], [8.719, 8.171, 19.791], [8.943, 1.621, 16.076], [8.682, 9.368, 23.485], [8.682, 1.31, 23.543], [6.908, 4.207, 19.378], [5.143, 2.967, 19.899], [10.442, 3.823, 15.603], [10.433, 4.161, 21.534], [8.816, 1.621, 18.302], [10.288, 9.506, 19.385], [3.369, 4.424, 19.461], [8.673, 10.732, 19.818], [5.183, 2.75, 22.014], [3.433, 9.412, 21.53], [1.682, 6.559, 23.54], [5.182, 6.559, 23.541], [5.361, 6.871, 18.212], [1.682, 2.749, 22.016], [8.683, 4.118, 23.489], [4.219, 6.153, 13.992], [3.641, 3.361, 17.737], [8.678, 6.559, 23.542], [6.931, 6.885, 21.727], [1.677, 8.537, 19.739], [6.936, 9.414, 21.529], [1.682, 9.368, 23.483], [6.934, 1.637, 21.726], [1.683, 1.308, 23.542], [3.582, 9.561, 19.405], [10.431, 5.413, 23.118], [5.204, 8.216, 19.822], [5.216, 5.453, 19.674], [6.925, 5.545, 17.826], [8.684, 2.75, 22.017], [10.43, 6.885, 21.728], [7.077, 1.7, 11.825], [3.89, 9.479, 10.454], [2.6, 4.146, 11.395], [3.462, 3.06, 12.765], [2.778, 3.929, 15.157], [3.438, 5.913, 17.93], [4.358, 9.255, 15.504], [9.797, 5.116, 13.458], [7.005, 8.103, 17.884], [6.757, 1.786, 15.775], [1.307, 1.43, 13.174], [8.695, 5.43, 19.582], [-0.109, 5.863, 15.373], [1.579, 2.132, 17.09], [6.848, 5.684, 14.417], [8.678, 6.603, 15.967], [10.185, 3.078, 18.049], [1.845, 6.59, 15.996], [9.236, 9.594, 15.783], [7.029, 0.385, 14.253]]}, "run_times": ["melt and quench of 2 cells with the learned potential PET-MAD, 64 runs (164 atoms): 3,184 to 4,962 s each on 4 vCPUs (AMD EPYC, Intel Xeon).", "r²SCAN relaxation, 128 runs (164 atoms): 120 to 1,260 s each on 16 vCPUs (AMD EPYC, Intel Xeon).", "HSE06 single point, 4 runs (164 atoms): 461 to 1,024 s each on 16 vCPUs (AMD EPYC, Intel Xeon)."]}